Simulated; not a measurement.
{"formula": "C10H12MnO4P", "space_group": "P-1", "property": "effective masses", "method": {"name": "r²SCAN+rVV10 without spin–orbit coupling or phonons, as the bare bands' conductivity masses, averaged over each edge's carriers at 300 K", "program": "The DFT code and BoltzTraP2 26.3.1"}, "notes": ["A carrier's mass is the harmonic mean over directions.", "The distance to the next band is the least at one k-point, among the states within 0.1 eV of the edge.", "A density-of-states mass gives the effective density of states at 300 K, and can lie under the conductivity mass where a band isn't parabolic.", "Values are capped at 50 mₑ. A heavier mass is only rough, and the interpolation's noise can make it far too light.", "Coordinates of k are in the reciprocal axes of the conventional cell.", "The remaining notes are on the crystal's structure and ground state.", "In a crystal of molecules, the gap in r²SCAN+rVV10 was typically 35 to 45% narrower than by G₀W₀ in our tests."], "caution": "Some of these results are doubtful; see the notes after them.", "values": {"electron_mass_mₑ": 14, "electron_masses_by_direction_mₑ": {"at 17° from the normal to the bc plane": 8.6, "at 10° from [1−1−1]": 18, "at 3° from [01−1]": 25}, "electron_density_of_states_mass_mₑ": 7.2, "effective_density_of_conduction_states_at_300_K_per_cm3": 4.8e+20, "conduction_bottom_at": "zone-boundary point k = (0.5, −0.5, 0)", "distance_to_the_next_conduction_band_eV": 0.29, "hole_mass_mₑ": "over 50", "hole_masses_by_direction_mₑ": {"at 7° from [01−1]": "over 50", "at 14° from [011]": "over 50", "normal to the bc plane": "over 50"}, "hole_density_of_states_mass_mₑ": 20, "effective_density_of_valence_states_at_300_K_per_cm3": 2.2e+21, "valence_top_at": "zone-boundary point k = (0, 0.5, −0.5)", "distance_to_the_next_valence_band_eV": 0.38}, "structure": {"cell": {"a": 8.307, "b": 8.361, "c": 9.504, "alpha": 103.31, "beta": 114.25, "gamma": 102.96}, "sites": [["Mn", "2i", 0.084, 0.404, 0.1624], ["H", "2i", 0.1157, 0.7978, 0.2253], ["H", "2i", 0.1003, 0.8265, 0.5768], ["H", "2i", 0.1599, 0.0903, 0.4961], ["H", "2i", 0.2236, 0.1519, 0.707], ["H", "2i", 0.266, 0.8375, 0.5064], ["H", "2i", 0.3065, 0.9943, 0.0749], ["H", "2i", 0.3633, 0.9634, 0.8691], ["H", "2i", 0.3816, 0.0518, 0.2871], ["H", "2i", 0.3804, 0.7699, 0.7643], ["H", "2i", 0.414, 0.7375, 0.0756], ["H", "2i", 0.4685, 0.337, 0.6724], ["H", "2i", 0.491, 0.1509, 0.5621], ["C", "2i", 0.0195, 0.1857, 0.166], ["C", "2i", 0.0839, 0.529, 0.7844], ["C", "2i", 0.2494, 0.3651, 0.0904], ["C", "2i", 0.2557, 0.4945, 0.3794], ["C", "2i", 0.2433, 0.9029, 0.607], ["C", "2i", 0.2603, 0.0906, 0.6151], ["C", "2i", 0.3906, 0.8002, 0.1769], ["C", "2i", 0.39, 0.9035, 0.7694], ["C", "2i", 0.4107, 0.9905, 0.1893], ["C", "2i", 0.4607, 0.2024, 0.6619], ["P", "2i", 0.1439, 0.673, 0.1177], ["O", "2i", 0.0126, 0.9527, 0.827], ["O", "2i", 0.1833, 0.4776, 0.7478], ["O", "2i", 0.3526, 0.3416, 0.044], ["O", "2i", 0.356, 0.549, 0.5199]], "relaxed_in": "r²SCAN+rVV10", "starting_structure": "a measured one from the Crystallography Open Database"}, "ground_state": {"method": "r²SCAN+rVV10", "program": "dft", "energy_above_hull_meV_per_atom": 284, "magnetic_order": "none"}, "notes_on_the_results": {"notes": ["Holes, whose edge lies at the zone-boundary point k = (0, 0.5, −0.5): 98 mₑ at 7° from [01−1], 170 at 14° from [011] and 3500 normal to the bc plane, with a harmonic mean of 180. Their density-of-states mass, with all bands and valleys, is 19.9 mₑ. At the edge's own wavevector, the next band lies 0.42 eV lower. Among the states within 0.1 eV of the edge, that vertical distance falls to about 0.38 eV.", "HSE06 puts the valence top at zone-boundary point k = (−0.5, 0.5, 0.5), so the holes' masses may differ from these.", "The remaining notes are on the crystal's structure and ground state.", "Its volume ends 9% smaller than in the measured structure from which it began. The calculation leaves out thermal and zero-point expansion."], "on_the_method": {"known_error": "We have no test on crystals of molecules or on bands as narrow as its electrons' and holes', whose masses depend strongly on the functional, and whose real carriers often hop as small polarons."}}, "run_times": {"this_property": ["r²SCAN+rVV10 single point with band energies, 4 runs (56 atoms, 18 k-points): from 26 s (bands at 51 k-points) to 78 s (bands at 320 k-points) on 16 vCPUs (Intel Xeon), summing to 3.5 min.", "BoltzTraP2, band interpolation and Boltzmann transport (56 atoms, 4 bands, 208 irreducible k-points): 4 s on 4 vCPUs (AMD EPYC).", "Together these used 55 vCPU-minutes."]}}